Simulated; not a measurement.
{"formula": "Ni2RhB", "space_group": "Cmcm", "property": "magnetocrystalline anisotropy and orbital moments", "method": {"name": "r²SCAN with spin–orbit coupling, in the projected form, by second variation, summed by tetrahedra, without the spins' canting", "program": "dft", "known_error": "On 20 ferromagnetic metals in our tests, given their measured structures and orders, it had the measured easy direction for 16 and the anisotropy constant within a factor of two for 10, but another order can reverse its sign. r²SCAN has no unique form for spins that can tilt. On 60 random magnets with small cells, in the DFT code but with smearing, older PAW data and coarser k-meshes, the spin–orbit part in its multicollinear form, which we trust less, differed from the projected form's by a median of 21%, and had the other sign for 6."}, "notes": ["The anisotropy is for 0 K, and includes the dipolar energy. We haven't tested the orbital moments against measurements."], "caution": "Some of these results are doubtful; see the notes after them.", "structure": {"cell": {"a": 2.847, "b": 8.268, "c": 6.832}, "sites": [["Ni", "8f", 0, 0.1424, 0.0666], ["Rh", "4c", 0, 0.4258, 0.25], ["B", "4c", 0, 0.7297, 0.25]], "relaxed_in": "r²SCAN", "starting_structure": "a calculated one, made by putting other elements into a structure from the Materials Project or the Crystallography Open Database and relaxing it with the learned potential PET-OMat"}, "values": {"anisotropy_constant_MJ_per_m3": 0.11, "anisotropy_energy_meV_per_magnetic_atom": 0.0095, "easy_axis": "c", "hard_axis": "b", "direction_is_clear_of_the_k_point_error": false, "spin_magnetisation_T": 0.17, "orbital_moments_μB": {"spins along c": {"Ni": 0.014, "Rh": 0.014}, "spins along a": {"Ni": 0.013, "Rh": 0.013}}}, "ground_state": {"method": "r²SCAN", "program": "dft", "energy_above_hull_meV_per_atom": 16, "magnetic_order": "ferromagnetic", "kind_of_order_is_decided_in_this_method": false}, "notes_on_the_results": {"notes": ["Spin–orbit coupling is added to the collinear state by second variation. In r²SCAN the spin moments within atomic spheres are Ni 0.22, Rh 0.18 μB. The magnetic atoms are taken to be those of Ni and Rh.", "The easiest direction comes out as c. Spins along a cost 0.0095 meV per magnetic atom more, and along b, the hardest, 0.0310. The barrier between the first two is K = 0.113 MJ/m³, to within about 0.075 from the k-points and how they are summed. K is too near its error, so which direction is easier isn't settled.", "In meV per magnetic atom, the energy along a less that along c is made of +0.0132 from spin–orbit coupling in second variation with smearing, −0.0038 from removing the smearing and +0.0000 from the dipolar fields between the atoms (without a sample's shape). Half the change in each element's spin–orbit energy is Ni +0.0369, Rh −0.0223, B +0.0000. That splits what two elements cause together equally between them, and would add up to the first part if second order were exact.", "Orbital moments are means over a site's atoms, projected on orthogonalised (Löwdin) atomic orbitals, in second variation, and positive where parallel to the atom's spin.", "The anisotropy field 2|K|/M would be 1.69 T and the hardness 2.24, but no field, magnetic hardness or energy product is given as a value, since K's sign isn't settled.", "The elements' parts nearly cancel, so second variation may be far off a self-consistent result.", "The dipolar part is summed over the spin density of the run without spin–orbit coupling. It leaves out each atom's field on itself, taking an atom to be all the points that lie nearest to it. With touching spheres as the atoms, it would be +0.0001 meV per magnetic atom, in place of +0.0000.", "In its projected form, r²SCAN sees the spin density only along the direction that is being tested, so a tilt of the spins away from that direction has no exchange field. Symmetry lets the spins cant when they lie along some of these directions. The projected form leaves out the energy of that canting, which can exceed the whole anisotropy, and reverse its sign.", "The finest k-mesh has 5,184 points. The directions' energies are summed on it by tetrahedra, which have no smearing but converge more slowly with the k-mesh. The density, the spin and orbital moments and the elements' shares have a Gaussian smearing of 0.1 eV. The PAW data and the cutoff, of 528 eV, are the defaults of the DFT code.", "The remaining notes are on the crystal's structure and ground state.", "The magnetic order is undecided, since the lowest states are too close to rank with confidence. DFT often gives a metal weak moments that the real one lacks, so this one's may not be real."]}, "run_times": {"this_property": ["r²SCAN single point (8 atoms, 648 k-points, spin-polarised): 24 s on 4 vCPUs (Intel Xeon).", "NumPy and SciPy, dipolar sum over the spin density: 3 s on 4 vCPUs (Intel Xeon).", "r²SCAN single point with force-theorem magnetic anisotropy, continued from the converged state (8 atoms, 648 k-points, 5,184-point k-mesh for the non-self-consistent bands, spin-polarised): 5.3 min on 4 vCPUs (Intel Xeon).", "Together these used 23 vCPU-minutes."]}}